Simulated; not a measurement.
{"formula": "ZnNiScO4", "space_group": "C2/c", "property": "orbital make-up of the electronic states", "method": {"name": "r²SCAN+U (U = 2.4 eV on Ni), with Löwdin's projections of the states", "program": "our DFT code", "known_error": "In our tests on eleven compounds of Cr to Ni, VASP's U, which acts on other orbitals than our DFT code's, gave the d states 1 to 9 points more of the valence edge, in one made the lowest empty state another band's, and moved the d states' centre up by up to 0.4 eV and the anion's p down by up to 0.6 in the five where those were compared, while another choice of orbitals often changes a share by 10 to 60% of itself."}, "notes": ["Our DFT code projects the states on free atoms' orbitals, made orthogonal by Löwdin's method, and our own script averages over energy, so counts and shares are approximate.", "A shell's centre is the mean energy of the middle 80% of its filled states, over all its element's atoms, and its marks are the means around their 10% and 90% points. Its count includes its share of the bonds, so a formally empty shell has one too.", "What a shell has below the lowest energy that is counted, as in the 2s bands of N, O and F, is left out, so its count can be short.", "In our tests against measurement (in arXiv:1505.05245 and arXiv:2007.11150), r²SCAN put the d states of Zn and Cd 1.6 to 3.2 eV too high.", "Energies are from the valence-band top, and states are counted down to −12 eV, or −17 for Zn 3d. A shell may have gaps between its marks, so its centre is a mean and needn't be a level. Weight in a distant band can pull a mark far out, and the centre too.", "The U lowers the filled states of the shell that it acts on and raises the empty ones, so these figures depend on its size.", "The shares of the highest filled and the lowest empty state are means over any states that are degenerate with them. Those within 0.3 eV can differ, since a flatter band nearby can outweigh that state.", "The rest of the states lies in shells that aren't named, such as most elements' outer s, or in no orbital, as between the atoms. Most metals' empty p shells aren't projected on, so their neighbours' counts and shares take in part of that weight.", "The d shell of Sc is wide enough to take in part of the neighbours' states, so its weight in the filled states can be too high.", "The remaining notes are on the crystal's structure and ground state.", "In our tests on oxides, the gap in r²SCAN with a U missed measured ones by 0.5 eV on average, and was about as often too wide as too narrow.", "r²SCAN+U can choose the wrong magnetic order, or give one to a crystal that really has none.", "With a U, an order of the d orbitals can distort a crystal far more than it really does."], "caution": "The crystal's structure or ground state is in some doubt; see the notes after the results.", "values": {"filled_shells": {"Zn 3d": {"electrons_per_atom": 9.9, "centre_eV": -4.77, "lower_mark_eV": -5.7, "upper_mark_eV": -2.5}, "Ni 3d": {"electrons_per_atom": 8.1, "centre_eV": -3.43, "lower_mark_eV": -5.5, "upper_mark_eV": -1.3}, "Sc 3d": {"electrons_per_atom": 1.2, "centre_eV": -3.34, "lower_mark_eV": -5.7, "upper_mark_eV": -1.5}, "O 2p": {"electrons_per_atom": 5.1, "centre_eV": -2.93, "lower_mark_eV": -5.6, "upper_mark_eV": -0.9}}, "shares_within_0.3_eV_of_the_valence_band_top_percent": {"O 2p": 69, "Ni 3d": 23, "Zn 3d": 3, "Sc 3d": 2, "the rest": 3}, "shares_within_0.3_eV_of_the_conduction_band_bottom_percent": {"O 2p": 54, "Ni 3d": 37, "Zn 3d": 1, "Sc 3d": 1, "the rest": 6}, "shares_of_the_highest_filled_state_percent": {"O 2p": 70, "Ni 3d": 22, "Sc 3d": 4, "Zn 3d": 3, "the rest": 1}, "shares_of_the_lowest_empty_state_percent": {"O 2p": 53, "Ni 3d": 37, "Zn 3d": 2, "Sc 3d": 1, "the rest": 8}}, "structure": {"cell": {"a": 8.385, "b": 8.226, "c": 6.03, "beta": 133.01}, "sites": [["Zn", "4e", 0, 0.3657, 0.25], ["Ni", "4a", 0, 0, 0], ["Sc", "4c", 0.25, 0.25, 0], ["O", "8f", 0.0088, 0.2316, 0.5258], ["O", "8f", 0.2268, 0.0018, 0.4919]], "relaxed_in": "r²SCAN+U (U = 2.4 eV on Ni)", "starting_structure": "a calculated one from the Alexandria database"}, "ground_state": {"method": "r²SCAN+U", "program": "our DFT code", "energy_above_hull_meV_per_atom": 55, "magnetic_order": "antiferromagnetic", "kind_of_order_is_decided_in_this_method": false}, "notes_on_the_results": {"notes": ["The remaining notes are on the crystal's structure and ground state.", "The crystal's relaxation began in space group Imma with 14 atoms in the primitive cell, and didn't keep that symmetry.", "The magnetic order is undecided, since the lowest states are too close to rank with confidence.", "The gap depends on the order: in r²SCAN+U and on the same k-points, another state, with a net moment of 1.0 μB per formula unit, has a gap that is 0.20 eV narrower.", "The electrons with a U may settle in several states, and this is the lowest that a search found in this cell."]}, "run_times": {"this_property": ["Our DFT code, r²SCAN+U single point with density of states (28 atoms, 100 k-points, 567-point k-mesh for the density of states, spin-polarised): 6.9 min on 16 vCPUs (AMD EPYC)."]}}